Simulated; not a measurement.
{"series": "Al0.75Sc0.25N with n B on cation sites, in a cell of 48 formula units, as a film at -1% strain", "what_changes": "the number n", "about": "These values are gathered from the members' own records, and the series may have further members that aren't given here. A pair of members is compared in the methods that have both. The methods disagree on it if two put it in opposite orders, each by more than any stated margin, and it's otherwise too close to tell if one is within that margin. Signs are counted likewise. A percentage is null where the mean size is within the margin. Agreement between methods doesn't show that they're right.", "quantities": [{"quantity": "the wurtzite phase's gap, in eV", "methods_and_checks": ["DFT, from structures that the learned potential PET-MAD proposed. Each semilocal functional has its own relaxations, and any other method is a single point on those of r²SCAN+rVV10. A film is a bulk cell, strained from its own composition's stress-free wurtzite phase. The gap counts a defect's level. The nearest checks against measurements follow. The HSE06 gap, against AlScN, AlBN, AlYN and ZnMgO films: 12% off on 13 values (mark 10%); the changes are 39% off; 7 of 8 go the right way. This missed our marks."], "members": [{"member": "n = 0 (Al36Sc12N48)", "r²SCAN+rVV10": 4.08, "r²SCAN": 4.1, "PBEsol": 3.61, "LDA": 3.58, "HSE06": 4.99}, {"member": "n = 4 (Al32Sc12B4N48)", "r²SCAN+rVV10": 2.65, "r²SCAN": 2.67, "PBEsol": 2.29, "LDA": 2.26, "HSE06": 3.47}], "agreement": {"margin": 0.03, "all methods": {"on_each_member's_sign": {"agree": 2, "disagree": 0}, "on_each_pair's_order": {"agree": 1, "disagree": 0}}, "r²SCAN against r²SCAN+rVV10": {"on_each_member's_sign": {"agree": 2, "disagree": 0}, "on_each_pair's_order": {"agree": 1, "disagree": 0}, "mean_difference": 0.02, "mean_absolute_difference_as_percent_of_the_mean_size": 0.6, "mean_absolute_difference_in_changes_between_members_as_percent_of_their_mean_size": 0.0}, "PBEsol against r²SCAN+rVV10": {"on_each_member's_sign": {"agree": 2, "disagree": 0}, "on_each_pair's_order": {"agree": 1, "disagree": 0}, "mean_difference": -0.415, "mean_absolute_difference_as_percent_of_the_mean_size": 12.3, "mean_absolute_difference_in_changes_between_members_as_percent_of_their_mean_size": 7.7}, "LDA against r²SCAN+rVV10": {"on_each_member's_sign": {"agree": 2, "disagree": 0}, "on_each_pair's_order": {"agree": 1, "disagree": 0}, "mean_difference": -0.445, "mean_absolute_difference_as_percent_of_the_mean_size": 13.2, "mean_absolute_difference_in_changes_between_members_as_percent_of_their_mean_size": 7.7}, "HSE06 against r²SCAN+rVV10": {"on_each_member's_sign": {"agree": 2, "disagree": 0}, "on_each_pair's_order": {"agree": 1, "disagree": 0}, "mean_difference": 0.865, "mean_absolute_difference_as_percent_of_the_mean_size": 25.7, "mean_absolute_difference_in_changes_between_members_as_percent_of_their_mean_size": 6.3}}}, {"quantity": "the barrier to uniform reversal by the layered hexagonal structure, in meV per formula unit", "methods_and_checks": ["DFT, from structures that the learned potential PET-MAD proposed. Each semilocal functional has its own relaxations, and any other method is a single point on those of r²SCAN+rVV10. A film is a bulk cell, strained from its own composition's stress-free wurtzite phase. A barrier is its top over the starting state, so it leaves out the larger climb from any lower structure on the way. Barriers have no measured values. The nearest checks against measurements follow, for r²SCAN+rVV10. The steepest slope of a uniform reversal's energy against its polarisation, in stress-free cells, against alloy films' coercive fields: 4.0 times as large on 9 values (mark 50%). This missed our marks. In clamped AlScN it's 6 times. Films switch by nuclei and moving walls. That slope's relative changes, against those of coercive fields: the changes are 39% off; 12 of 14 go the right way. This met our marks."], "members": [{"member": "n = 0 (Al36Sc12N48)", "r²SCAN+rVV10": 356.4, "r²SCAN": 364.6, "PBEsol": 312.2, "LDA": 311.1, "HSE06": 353.1}, {"member": "n = 4 (Al32Sc12B4N48)", "r²SCAN+rVV10": 258.2, "r²SCAN": 265.6, "PBEsol": 222.5, "LDA": 220.4, "HSE06": 256.8}], "agreement": {"margin": 2.0, "all methods": {"on_each_member's_sign": {"agree": 2, "disagree": 0}, "on_each_pair's_order": {"agree": 1, "disagree": 0}}, "r²SCAN against r²SCAN+rVV10": {"on_each_member's_sign": {"agree": 2, "disagree": 0}, "on_each_pair's_order": {"agree": 1, "disagree": 0}, "mean_difference": 7.8, "mean_absolute_difference_as_percent_of_the_mean_size": 2.5, "mean_absolute_difference_in_changes_between_members_as_percent_of_their_mean_size": 0.8}, "PBEsol against r²SCAN+rVV10": {"on_each_member's_sign": {"agree": 2, "disagree": 0}, "on_each_pair's_order": {"agree": 1, "disagree": 0}, "mean_difference": -39.9, "mean_absolute_difference_as_percent_of_the_mean_size": 13.0, "mean_absolute_difference_in_changes_between_members_as_percent_of_their_mean_size": 8.7}, "LDA against r²SCAN+rVV10": {"on_each_member's_sign": {"agree": 2, "disagree": 0}, "on_each_pair's_order": {"agree": 1, "disagree": 0}, "mean_difference": -41.5, "mean_absolute_difference_as_percent_of_the_mean_size": 13.5, "mean_absolute_difference_in_changes_between_members_as_percent_of_their_mean_size": 7.6}, "HSE06 against r²SCAN+rVV10": {"on_each_member's_sign": {"agree": 2, "disagree": 0}, "on_each_pair's_order": {"agree": 1, "disagree": 0}, "mean_difference": -2.35, "mean_absolute_difference_as_percent_of_the_mean_size": 0.8, "mean_absolute_difference_in_changes_between_members_as_percent_of_their_mean_size": 1.9}}}, {"quantity": "the barrier on the lowest free path found, in meV per formula unit", "methods_and_checks": ["DFT, from structures that the learned potential PET-MAD proposed. Each semilocal functional has its own relaxations, and any other method is a single point on those of r²SCAN+rVV10. A film is a bulk cell, strained from its own composition's stress-free wurtzite phase. A barrier is its top over the starting state, so it leaves out the larger climb from any lower structure on the way. On a free path the rows of atoms needn't reverse in step, so its barrier depends on the cell's size. The main method is r²SCAN+rVV10. The other methods have only the saddle that is highest in the main one. Barriers have no measured values. The nearest checks against measurements follow, for r²SCAN+rVV10. The steepest slope of a uniform reversal's energy against its polarisation, in stress-free cells, against alloy films' coercive fields: 4.0 times as large on 9 values (mark 50%). This missed our marks. In clamped AlScN it's 6 times. Films switch by nuclei and moving walls. That slope's relative changes, against those of coercive fields: the changes are 39% off; 12 of 14 go the right way. This met our marks."], "members": [{"member": "n = 0 (Al36Sc12N48)", "r²SCAN+rVV10": 83.9, "r²SCAN": 80.4, "PBEsol": 80.0, "LDA": 83.5, "HSE06": 79.5}, {"member": "n = 4 (Al32Sc12B4N48)", "r²SCAN+rVV10": 60.7, "r²SCAN": 59.9, "PBEsol": 51.9, "LDA": 51.0, "HSE06": 58.2}], "agreement": {"margin": 2.0, "all methods": {"on_each_member's_sign": {"agree": 2, "disagree": 0}, "on_each_pair's_order": {"agree": 1, "disagree": 0}}, "r²SCAN against r²SCAN+rVV10": {"on_each_member's_sign": {"agree": 2, "disagree": 0}, "on_each_pair's_order": {"agree": 1, "disagree": 0}, "mean_difference": -2.15, "mean_absolute_difference_as_percent_of_the_mean_size": 3.0, "mean_absolute_difference_in_changes_between_members_as_percent_of_their_mean_size": 11.6}, "PBEsol against r²SCAN+rVV10": {"on_each_member's_sign": {"agree": 2, "disagree": 0}, "on_each_pair's_order": {"agree": 1, "disagree": 0}, "mean_difference": -6.35, "mean_absolute_difference_as_percent_of_the_mean_size": 8.8, "mean_absolute_difference_in_changes_between_members_as_percent_of_their_mean_size": 21.1}, "LDA against r²SCAN+rVV10": {"on_each_member's_sign": {"agree": 2, "disagree": 0}, "on_each_pair's_order": {"agree": 1, "disagree": 0}, "mean_difference": -5.05, "mean_absolute_difference_as_percent_of_the_mean_size": 7.0, "mean_absolute_difference_in_changes_between_members_as_percent_of_their_mean_size": 40.1}, "HSE06 against r²SCAN+rVV10": {"on_each_member's_sign": {"agree": 2, "disagree": 0}, "on_each_pair's_order": {"agree": 1, "disagree": 0}, "mean_difference": -3.45, "mean_absolute_difference_as_percent_of_the_mean_size": 4.8, "mean_absolute_difference_in_changes_between_members_as_percent_of_their_mean_size": 8.2}}}, {"quantity": "the polarisation that reverses by the layered hexagonal structure, in μC/cm²", "methods_and_checks": ["DFT, from structures that the learned potential PET-MAD proposed. Each semilocal functional has its own relaxations, and any other method is a single point on those of r²SCAN+rVV10. A film is a bulk cell, strained from its own composition's stress-free wurtzite phase. The nearest checks against measurements follow, for r²SCAN+rVV10. The polarisation, against the remanent one of AlScN, AlBN, AlYN, AlGdN, GaScN and ZnMgO films: 7% off on 15 values (mark 10%); the changes are 37% off; 6 of 6 go the right way. This met our marks."], "members": [{"member": "n = 0 (Al36Sc12N48)", "r²SCAN+rVV10": 122.9, "r²SCAN": 123.1, "PBEsol": 121.9, "LDA": 123.3}, {"member": "n = 4 (Al32Sc12B4N48)", "r²SCAN+rVV10": 124.5, "r²SCAN": 124.6, "PBEsol": 123.6, "LDA": 125.0}], "agreement": {"margin": 0.3, "all methods": {"on_each_member's_sign": {"agree": 2, "disagree": 0}, "on_each_pair's_order": {"agree": 1, "disagree": 0}}, "r²SCAN against r²SCAN+rVV10": {"on_each_member's_sign": {"agree": 2, "disagree": 0}, "on_each_pair's_order": {"agree": 1, "disagree": 0}, "mean_difference": 0.15, "mean_absolute_difference_as_percent_of_the_mean_size": 0.1, "mean_absolute_difference_in_changes_between_members_as_percent_of_their_mean_size": 6.2}, "PBEsol against r²SCAN+rVV10": {"on_each_member's_sign": {"agree": 2, "disagree": 0}, "on_each_pair's_order": {"agree": 1, "disagree": 0}, "mean_difference": -0.95, "mean_absolute_difference_as_percent_of_the_mean_size": 0.8, "mean_absolute_difference_in_changes_between_members_as_percent_of_their_mean_size": 6.2}, "LDA against r²SCAN+rVV10": {"on_each_member's_sign": {"agree": 2, "disagree": 0}, "on_each_pair's_order": {"agree": 1, "disagree": 0}, "mean_difference": 0.45, "mean_absolute_difference_as_percent_of_the_mean_size": 0.4, "mean_absolute_difference_in_changes_between_members_as_percent_of_their_mean_size": 6.3}}}]}